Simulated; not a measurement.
{"film": "amorphous In–Ga–Zn oxide (In:Ga:Zn = 3:2:1)", "defect": "one added H", "method": "Plane-wave PAW DFT in VASP 6.6.1, with the potentials In_d, Ga_d_GW, Zn, O and H, at 450 eV, in a periodic amorphous cell of about 72 metal atoms, made self-consistent at the one k-point (¼, ¼, ¼). Each run begins with a rough one in PBEsol, which in a charged cell gives a BRMIX warning, as it starts from neutral atoms. Every run is a single point at a structure that r²SCAN relaxed in our DFT code, in a cell that a learned potential had quenched. A defect's structure is a minimum from a search about one site. It needn't be the lowest there, nor its charge the stable one. The cell has one defect for about 100 O, and a uniform background cancels any charge. Its O are matched to the perfect film's by the least movement, which also names any vacant site, and a distance from the defect is from the nearest of that site and its H. r²SCAN and LAK are meta-GGAs, and HSE06 is a screened hybrid. A quadrupole coupling, as NMR sees it, is C_Q = eQV_zz/h, where V_zz is the largest principal value in size of the electric field gradient at the nucleus, with the atoms at rest and no spin. η is that tensor's asymmetry, from 0 to 1, and near 1 the sign of C_Q means little. Q is 2.85783 for ²H, −25.58 for ¹⁷O, 772 for ¹¹⁵In, 107 for ⁷¹Ga and 122 for ⁶⁷Zn, in mb (Pyykkö, Mol. Phys. 116, 1328, 2018), the last good to 8%. The cores are frozen, so their polarisation is left out. The atoms described are any H, any hydroxyl's O, the nearest metal to any H on metal and, where electrons are trapped, the nearby metal or pair of metals whose spheres gain most s electrons in r²SCAN. Beside an H, those must also match the metals that hold the electrons in our DFT code. If that leaves no O or no metal, the most changed one is added, which is that within 4 Å whose 1s level the defect moves most, up or down. In, Ga and Zn count as bonded to O within 2.65, 2.35 and 2.5 Å, and to H within 2.45, 2.2 and 2.25, and H to O within 1.3.", "film's_making": "The film is modelled by 8 cubic, periodic and stoichiometric cells of 174 atoms, with no surface and no hydrogen of their own. A learned potential cooled each from a melt, at 10 K/ps from 1,900 to 700 K, at no pressure. r²SCAN relaxed the cells to zero pressure, though a cube keeps a shear stress of about 1 GPa, and aged them: it put a vacancy (neutral, and +2) or a proton at each O, or a hydride beside each metal atom, relaxed, undid that and relaxed again, and kept any form that was over 0.04 eV lower with no O–O or metal–metal bond. A wider search can still find lower ones. A sputtered or ALD film isn't made so, and its structure may differ.", "known_errors": "Against PySCF's r²SCAN with all electrons in 11 small molecules, the gradients at In, Ga and Zn were on average 10 to 12% too small with the usual potentials, and 2 to 4% with semicore ones, which free the next s and p shells. With either they were about 4% too small at O, and 3% too large at H. In four cells of amorphous InGaZnO₄, semicore potentials raised In's by 10%, Ga's by 9% and Zn's by 4%. No value here is corrected for that. In five defects' cells with the usual potentials, a cutoff of 600 eV or four k-points moved an element's in r²SCAN by under 1% on average. No larger cell was tried, and no second code has repeated a film.", "lab_check": "Against seven measured couplings of Zn, Ga and O in crystalline oxides and hydroxides, r²SCAN's median miss was 20%, which misses our bar of 15%, LAK's 20% and HSE06's 18%. r²SCAN's were 20 to 26% too small at three Ga, 43% at the one Zn, and up to 17% too large at three O. With semicore potentials, which we tried afterwards, its median miss was 18%. We found none at In or H, or in a film.", "series": "Quadrupole couplings: added H atoms in amorphous In–Ga–Zn oxide (In:Ga:Zn = 3:2:1)", "cell": {"name": "cell 3, site 129", "atoms_with_no_defect": "In36 Ga24 Zn12 O102", "side_Å": 12.99, "film's_density_g/cm³": 6.15}, "charge": "−1", "hydrogen_is": "a hydroxyl", "atoms_within_4_Å_of_the_defect_or_described_below,_by_their_numbers_in_this_cell,_xyz_in_Å": "H 174: 0.00 0.00 0.00; O 131: 0.89 0.11 -0.38; O 88: -0.16 -2.09 0.58; Ga 56: 2.21 0.83 0.88; O 125: -1.96 1.42 0.80; In 23: 1.47 -1.93 -0.80; Zn 60: -0.42 2.54 0.59; O 90: 1.67 0.11 2.49; O 153: 0.44 2.74 -1.17; Zn 61: -2.33 -0.07 1.95; In 6: 0.86 -1.80 2.38; O 129: 1.63 2.52 1.17; In 28: 1.02 1.34 -2.75; O 109: -0.86 -0.70 3.10; Ga 40: -1.76 -2.82 0.82; O 74: -3.05 -1.52 0.61; O 87: -0.82 0.47 -3.47; O 150: 2.49 -2.40 1.04; O 166: 3.69 0.27 0.00; O 86: 0.83 -2.18 -2.87; Ga 42: -3.31 -1.35 -1.19; O 127: -2.20 -2.28 -2.30; Zn 69: -0.96 -1.50 -3.49; O 116: -3.65 0.43 -1.51; In 16: 3.74 -0.09 -2.21", "about_this_form": ["In r²SCAN this form's highest filled level lies over the conduction edge or within 0.3 eV of it, so in a larger cell the band may take its electrons.", "Its H is bonded as at charge +1, and metals nearby trap the two further electrons. Except in Ga-rich films with no In, such forms nearly always lie over their site's form at +1 in HSE06, even with the Fermi level at the conduction edge.", "The film doesn't go back once this defect is undone, so its changes include a lasting rearrangement."], "nuclei": [{"nucleus": "²H of atom 174", "is": "a hydroxyl's H", "neighbours_(and_how_many_O_each_metal_has)": "nearest O at 0.973 and 2.18 Å; its O has Ga at 1.96 Å (4 O), In at 2.17 Å (6 O)", "C_Q_MHz": {"r²SCAN": 0.279, "LAK": 0.279, "HSE06": 0.281}, "η": {"r²SCAN": 0.05, "LAK": 0.05, "HSE06": 0.05}}, {"nucleus": "¹⁷O of atom 131", "is": "a hydroxyl's O", "neighbours_(and_how_many_O_each_metal_has)": "Ga at 1.96 Å (4 O), In at 2.17 Å (6 O); H at 0.973 Å", "from_the_defect_Å": 0.97, "in_the_perfect_film": "In at 2.07 Å (5 O), In at 2.10 Å (6 O), In at 2.12 Å (6 O)", "moved_from_there_Å": 1.68, "in_the_perfect_film_in_r²SCAN": {"C_Q_MHz": 5.72, "η": 0.34}, "C_Q_MHz": {"r²SCAN": -6.24, "LAK": -6.53, "HSE06": -6.23}, "η": {"r²SCAN": 0.62, "LAK": 0.58, "HSE06": 0.64}}, {"nucleus": "¹¹⁵In of atom 28", "is": "a metal with a share of the trapped electrons", "neighbours": "O at 2.16, 2.19, 2.26 and 2.38 Å; nearest metal In at 3.12 Å", "from_the_defect_Å": 3.23, "in_the_perfect_film": "O at 2.07, 2.10, 2.13, 2.14 and 2.30 Å; nearest metal In at 3.27 Å", "moved_from_there_Å": 0.3, "s_electrons_gained_in_r²SCAN": 0.12, "in_the_perfect_film_in_r²SCAN": {"C_Q_MHz": 247, "η": 0.39}, "C_Q_MHz": {"r²SCAN": 219, "LAK": 226, "HSE06": 234}, "η": {"r²SCAN": 0.56, "LAK": 0.68, "HSE06": 0.62}}, {"nucleus": "¹¹⁵In of atom 16", "is": "a metal with a share of the trapped electrons", "neighbours": "O at 2.15, 2.23, 2.24, 2.26 and 2.61 Å; nearest metal In at 3.12 Å", "from_the_defect_Å": 4.34, "in_the_perfect_film": "O at 2.12, 2.12, 2.19, 2.22, 2.24 and 2.49 Å; nearest metal Ga at 3.13 Å", "moved_from_there_Å": 0.32, "s_electrons_gained_in_r²SCAN": 0.11, "in_the_perfect_film_in_r²SCAN": {"C_Q_MHz": -249, "η": 0.79}, "C_Q_MHz": {"r²SCAN": 231, "LAK": 237, "HSE06": 245}, "η": {"r²SCAN": 0.63, "LAK": 0.7, "HSE06": 0.64}}], "other_atoms_within_4_Å": {"columns": "the atom (and its neighbours), its distance from the defect in Å, C_Q in MHz in the perfect film in r²SCAN, the same here in r²SCAN, LAK and HSE06, and η here in r²SCAN", "rows": ["O 88 (In2Ga) 2.18 4.93 4.79 4.46 5.02 0.27", "Ga 56 (4 O) 2.52 -28.8 26.6 26.9 -27.7 0.99", "O 125 (InZn2) 2.55 6.31 6.25 5.88 6.43 0.29", "In 23 (6 O) 2.56 -170 120 119 126 0.88", "Zn 60 (4 O) 2.64 24.6 27.0 27.5 27.4 0.39", "O 90 (InGa2) 3.00 -4.78 -4.08 -3.94 4.21 0.97", "O 153 (In2Zn2) 3.01 2.96 -2.40 -2.20 -2.48 0.94", "Zn 61 (4 O) 3.04 27.1 24.9 25.5 25.6 0.89", "In 6 (5 O) 3.11 148 -174 -172 -185 0.74", "O 129 (InGaZn2) 3.22 -2.65 -2.05 -2.01 -2.10 0.61", "O 109 (In2Zn, was In2GaZn) 3.29 2.55 3.55 3.41 3.67 0.23", "Ga 40 (4 O) 3.43 -12.3 -11.1 -11.2 -11.5 0.41", "O 74 (Ga2Zn, was InGa2Zn) 3.46 2.74 3.32 3.09 3.47 0.68", "O 87 (In2Zn2) 3.60 -2.59 -2.67 -2.46 -2.82 0.41", "O 150 (In4) 3.61 -1.58 -1.36 -1.25 -1.46 0.38", "O 166 (In2Ga) 3.70 5.04 4.78 4.45 4.93 0.71", "O 86 (InGaZn2) 3.70 1.88 2.42 2.35 2.51 0.19", "Ga 42 (4 O) 3.76 15.6 16.5 16.4 17.1 0.27", "O 127 (InGaZn) 3.91 5.09 5.17 4.84 5.35 0.52", "Zn 69 (4 O) 3.92 -23.2 -21.7 -21.8 -22.6 0.37", "O 116 (InGaZn) 3.97 4.74 4.75 4.51 4.88 0.43"]}, "run_times": ["r²SCAN ground state, with core levels and field gradients, in VASP, 2 runs (174 to 175 atoms): 721 to 928 s each on 16 vCPUs (AMD EPYC).", "LAK ground state, with core levels and field gradients, in VASP (175 atoms): 601 s on 16 vCPUs (Intel Xeon).", "HSE06 ground state, with core levels and field gradients, in VASP (175 atoms): 4,534 s on 16 vCPUs (AMD EPYC)."]}